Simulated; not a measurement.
{"formula": "NpCl2F5", "space_group": "P-1", "property": "effective masses", "method": {"name": "r²SCAN+rVV10 without spin–orbit coupling or phonons, as the bare bands' conductivity masses, averaged over each edge's carriers at 300 K", "program": "The DFT code and BoltzTraP2 26.3.1", "known_error": "We have no test on magnets or on bands as narrow as its electrons', whose masses depend strongly on the functional, and whose real carriers often hop as small polarons."}, "notes": ["A carrier's mass is the harmonic mean over directions.", "The distance to the next band is the least at one k-point, among the states within 0.1 eV of the edge.", "The moments are held in their order, which a real crystal may have lost at 300 K. Another order, even of nearly the same energy, can halve or double a heavy mass.", "Values are capped at 50 mₑ. A heavier mass is only rough, and the interpolation's noise can make it far too light.", "In reality an actinide's 5f bands are much changed by spin–orbit coupling and by correlation, which are left out, so the figures for any edge that is made of them are only a rough guide.", "The remaining notes are on the crystal's structure and ground state.", "A partly filled 5f shell has several states in r²SCAN, and a calculation can end in one that is up to 0.1 eV per atom above the lowest, with another gap and another ranking of the magnetic orders.", "The ground state's moments on neptunium are the spins alone, without the orbital moments that spin–orbit coupling brings. The real moments on neptunium, and their order, may be quite different, or they may vanish.", "r²SCAN puts the filled 5f levels of neptunium too high and the empty ones too low, so the real gap may be much wider than r²SCAN's, as it was by 1.5 to 2 eV in our tests of three dioxides.", "r²SCAN+rVV10 can choose the wrong magnetic order, or give one to a crystal that really has none."], "caution": "Some of these results are doubtful; see the notes after them.", "structure": {"cell": {"a": 4.52, "b": 4.99, "c": 7.761, "alpha": 100.09, "beta": 84.4, "gamma": 63.28}, "sites": [["Np", "1a", 0, 0, 0], ["Cl", "2i", 0.2511, 0.4114, 0.4681], ["F", "1d", 0.5, 0, 0], ["F", "2i", 0.0123, 1.0636, 0.7535], ["F", "2i", 0.2469, 0.5415, -0.112]], "relaxed_in": "r²SCAN+rVV10", "starting_structure": "a calculated one from the Alexandria database"}, "values": {"electron_mass_mₑ": "over 50", "electron_masses_by_direction_mₑ": {"at 3° from [1−10]": "over 50", "at 6° from [10−1]": "over 50", "at 11° from [111]": "over 50"}, "electron_density_of_states_mass_mₑ": 33, "effective_density_of_conduction_states_at_300_K_per_cm3": 4.7e+21, "distance_to_the_next_conduction_band_of_its_spin_eV": 0.12, "hole_mass_mₑ": 0.94, "hole_masses_by_direction_mₑ": {"along a": 0.33, "at 14° from the normal to the ac plane": 5.1, "normal to the ab plane": "over 50"}, "hole_density_of_states_mass_mₑ": 3.2, "effective_density_of_valence_states_at_300_K_per_cm3": 1.5e+20, "distance_to_the_next_valence_band_of_its_spin_eV": 0.14}, "ground_state": {"method": "r²SCAN+rVV10", "program": "dft", "energy_above_hull_meV_per_atom": 48, "magnetic_order": "antiferromagnetic", "kind_of_order_is_decided_in_this_method": false}, "notes_on_the_results": {"notes": ["Electrons: 440 mₑ at 3° from [1−10], 1300 at 6° from [10−1] and 7200 at 11° from [111], with a harmonic mean of 940. Their density-of-states mass, with all bands and valleys, is 32.8 mₑ. At the edge's own wavevector, the next band of its spin lies 0.13 eV higher. Among the states within 0.1 eV of the edge, that vertical distance falls to about 0.12 eV.", "Holes: 0.33 mₑ along a, 5.12 at 14° from the normal to the ac plane and 300 normal to the ab plane, with a harmonic mean of 0.94. Their density-of-states mass, with all bands and valleys, is 3.23 mₑ. At the edge's own wavevector, the next band of its spin lies 0.22 eV lower. Among the states within 0.1 eV of the edge, that vertical distance falls to about 0.14 eV.", "The gap of these bands, 0.64 eV, is well under HSE06's, 1.76, so their edges may be other states than the real ones, or have other shapes.", "The magnetic cell is twice as large as the crystal's primitive cell. That folds the bands, so the next band can be the same one, brought from another wavevector.", "The remaining notes are on the crystal's structure and ground state.", "The crystal's relaxation moved far from the starting structure.", "The magnetic order is undecided, since the lowest states are too close to rank with confidence."]}, "run_times": {"this_property": ["r²SCAN+rVV10 single point with band energies, 6 runs (16 atoms, 160 k-points, spin-polarised): from 60 s (bands at 320 k-points) to 5.2 min (bands at 101 k-points) on 16 vCPUs, summing to 13 min.", "BoltzTraP2, band interpolation and Boltzmann transport (16 atoms, 10 bands, 621 irreducible k-points): 10 s on 4 vCPUs (AMD EPYC).", "Together these used 3.6 vCPU-hours."]}}